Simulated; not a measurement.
{"formula": "AgBiF5", "space_group": "C2/c", "property": "band gap", "method": {"name": "HSE06, without phonons or spin–orbit coupling, but for the values that name the coupling", "program": "dft", "known_error": "We have no test on such magnets, and in our tests on 44 magnetic insulators of 3d metals HSE06 missed the measured gap by 0.7 eV on average."}, "notes": ["HSE06's band edges were sought on its k-mesh, at points where the ground state's bands lie at or near their edges, and where its own levels pointed to a narrower gap. So a place that symmetry doesn't fix is usually taken from those bands, and is only rough.", "That is with the moments along c, and is only an estimate, since a magnet's band edges may be other states in the two methods.", "Coordinates of k are in the reciprocal axes of the conventional cell.", "The remaining notes are on the crystal's structure and ground state.", "r²SCAN can choose the wrong magnetic order, or give one to a crystal that really has none."], "structure": {"cell": {"a": 9.547, "b": 6.978, "c": 8.515, "beta": 116.9}, "sites": [["Ag", "4e", 0, 0.468, 0.25], ["Bi", "4a", 0, 0, 0], ["F", "4e", 0, 0.1184, 0.25], ["F", "8f", 0.0183, 0.3073, 0.9545], ["F", "8f", 0.2421, 0.4655, 0.3611]], "relaxed_in": "r²SCAN", "starting_structure": "a calculated one from the Alexandria database"}, "values": {"band_gap_eV": 1.4, "gap_type": "indirect", "valence_top_at": "near k = (0.79, 0.13, −0.1)", "conduction_bottom_at": "near k = (0, 0.22, 0)", "least_direct_gap_eV": 1.5, "least_direct_gap_at": "near k = (0, 0.34, 0)", "band_gap_with_spin_orbit_eV": 1.36, "sizes_of_the_largest_moments_within_atomic_spheres_μB": {"Ag": 0.57}}, "ground_state": {"method": "r²SCAN", "program": "dft", "energy_above_hull_meV_per_atom": 124, "band_gap_eV": 0.19, "band_gap_with_spin_orbit_eV": 0.15, "magnetic_order": "antiferromagnetic"}, "notes_on_the_results": {"notes": ["The gap with spin–orbit coupling is HSE06's, less the 0.04 eV that the coupling takes from the gap in r²SCAN on this structure.", "The coupling changes the ground state's gap by at most a third, and on average narrows its direct gaps by under a third of the least one, so the bands are taken not to be inverted by it.", "The remaining notes are on the crystal's structure and ground state.", "Another structure of this formula, one from Alexandria in space group C2/c too but with its atoms arranged differently, lies 65 meV per atom below the crystal.", "Against the structure on which the magnetic orders were first compared, the lowest one's relaxation shifts atoms by up to 0.07 Å."]}, "run_times": {"this_property": ["HSE06 single point with band energies, 4 runs (14 atoms, 32 k-points, spin-polarised): from 76 s (bands at 8 k-points) to 99 s (bands at 14 k-points) on 16 vCPUs (AMD EPYC), summing to 5.8 min."]}}